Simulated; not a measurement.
{"material": "amorphous Sb₁₆Te₆₄Se₂₀", "nominal_atomic_percent": {"Sb": 16.0, "Se": 20.0, "Te": 64.0}, "how_its_cells_were_made": "A learned potential (a NEP) cooled 6 melts of about 100 atoms (starting temperature 1200 K) at 0.7 K/ps, under 0.3 GPa, and another, PET-MAD, annealed them. VASP, in r²SCAN+rVV10 without spin, then relaxed each glass's atoms and volume at 0 K. The melts were cooled under a load, which was chosen to bring six trial glasses near their measured densities. So fast a quench leaves more disorder than a real glass has, and the composition may really crystallise or unmix.", "cell": "Number 1 of 6. One cell's values scatter about the glass's.", "atoms_in_the_cell": {"Sb": 16, "Se": 20, "Te": 64}, "structure": {"method": "A learned potential's quench, last relaxed in r²SCAN+rVV10 by our DFT code.", "cubic_cell_side_angstrom": 15.161, "positions_angstrom": {"Sb": [[8.33, 5.42, 12.88], [8.12, 4.65, 4.97], [0.68, 14.95, 8.89], [12.57, 13.98, 6.27], [0.4, 5.91, 5.64], [13.87, 2.96, 7.2], [6.04, 8.33, 14.28], [2.64, 2.73, 6.5], [6.23, 0.17, 7.59], [12.56, 12.47, 10.97], [14.67, 7.78, 13.8], [3.4, 11.52, 5.73], [11.32, 9.44, 14.44], [7.04, 5.35, 1.37], [8.99, 10.95, 11.34], [3.93, 14.01, 13.66]], "Se": [[9.32, 4.98, 0.08], [9.86, 6.55, 5.16], [13.74, 5.58, 7.49], [12.63, 8.47, 5.93], [5.89, 14.92, 1.42], [14.89, 0.04, 6.38], [3.43, 14.73, 8.6], [5.14, 2.91, 7.71], [2.56, 5.28, 6.97], [13.82, 10.2, 14.3], [11.91, 12.93, 13.47], [8.25, 8.03, 12.92], [2.39, 2.84, 13.62], [3.53, 9.15, 7.44], [10.08, 12.95, 10.04], [11.45, 0.27, 8.13], [11.25, 9.74, 11.72], [5.71, 5.49, 14.29], [0.16, 3.24, 5.01], [12.14, 6.93, 14.39]], "Te": [[4.81, 8.88, 2.77], [0.42, 10.59, 5.25], [0.96, 2.6, 9.15], [0.31, 4.36, 13.17], [1.59, 11.93, 14.24], [5.17, 2.83, 10.3], [11.04, 6.24, 11.53], [7.5, 8.2, 1.74], [4.12, 8.76, 11.65], [4.04, 5.98, 3.31], [3.37, 12.13, 8.45], [14.52, 8.39, 11.01], [2.48, 9.21, 13.96], [1.68, 9.35, 2.97], [0.83, 12.65, 11.49], [6.3, 12.17, 4.99], [5.27, 0.22, 4.73], [3.15, 15.04, 1.13], [11.41, 3.0, 5.01], [9.68, 11.9, 7.21], [12.01, 3.7, 10.94], [9.77, 0.92, 1.84], [14.53, 12.86, 2.4], [9.18, 13.58, 3.15], [6.17, 6.61, 5.72], [7.1, 12.57, 8.04], [9.0, 12.41, 13.79], [6.32, 8.63, 9.17], [6.74, 0.51, 10.45], [6.88, 1.83, 0.33], [4.42, 2.98, 4.06], [6.29, 11.45, 14.13], [12.07, 8.34, 2.13], [14.09, 3.82, 1.91], [9.03, 10.78, 4.62], [5.32, 1.56, 13.19], [5.12, 11.73, 11.63], [9.12, 8.78, 8.57], [1.04, 8.66, 7.31], [3.08, 6.03, 11.55], [13.18, 3.45, 14.41], [2.17, 12.03, 2.26], [0.95, 6.43, 9.81], [12.48, 0.32, 13.91], [1.59, 0.07, 12.43], [8.67, 0.91, 6.2], [0.19, 14.49, 0.18], [0.08, 6.34, 1.79], [9.87, 1.29, 13.59], [5.92, 6.05, 8.42], [5.56, 11.64, 2.34], [12.36, 9.74, 8.04], [11.93, 10.46, 3.96], [2.7, 5.79, 0.81], [2.74, 14.4, 4.91], [8.67, 3.36, 7.45], [9.63, 2.18, 10.92], [2.94, 2.88, 1.09], [11.74, 5.57, 3.63], [10.1, 6.26, 8.83], [13.04, 0.11, 10.16], [11.45, 12.51, 1.85], [14.05, 11.97, 7.71], [12.26, 1.23, 3.07]]}}, "density": {"method": "The volume that VASP's r²SCAN+rVV10 gave after the learned potential's quench.", "known_error": "It was about 4% under the measured density in 32 chalcogenide glasses and films.", "g_per_cm3": 5.57}, "thermal_conductivity": {"method": "Calculated by the harmonic theory of Allen and Feldman, in r²SCAN+rVV10 without spin, by our plane-wave PAW DFT code. That relaxed the cell's atoms again at its volume, to 0.003 eV/Å, and found its force constants by perturbation theory, at 300 eV and Γ. They were interpolated to 4×4×4 wavevectors. The long-ranged forces of the Born charges are left out in this cell, where the filled and empty levels at that k-point, which may be a defect's, lie within 0.5 eV, and the levels there are smeared by 0.05 eV. A mode's diffusivity sums its couplings to the others by the heat flux, and we gave that sum's delta function a Gaussian's standard deviation of 0.27 meV, which is four spacings of the lower half of the modes. The modes have Bose–Einstein statistics, and the structure is frozen at every temperature. Anharmonicity, the long free paths of sound waves, any electrons' heat and a film's interfaces are left out.", "known_error": "It usually reads low, and it failed its check on changes. For about 35 chalcogenide glasses and films at room temperature, it gave a median of about 0.75 of the measured value, and 0.6 to 1.15 for eight in ten. Most bulk selenides read about 0.7, as did Ge₂Sb₂Te₅, the best-measured film, while one laboratory's films and two Te-rich glasses mostly read high. It followed the changes among bulk Ge–Ga–Se glasses, but among like tellurides it did worse than assuming none. Other temperatures are unchecked, and many such glasses soften or crystallise below 600 K.", "at_300_k_w_per_m_k": 0.149, "along_x_y_and_z_at_300_k_w_per_m_k": [0.16, 0.153, 0.135], "by_temperature_w_per_m_k": {"100 K": 0.141, "150 K": 0.146, "200 K": 0.148, "250 K": 0.149, "300 K": 0.149, "400 K": 0.15, "500 K": 0.15, "600 K": 0.15}}, "run_times": ["r²SCAN+rVV10 relaxation, perturbation theory and Allen–Feldman sums in our DFT code (100 atoms): 4,305 s on 16 vCPUs (AMD EPYC)."]}